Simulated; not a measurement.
{"formula": "Sc3Hg4Cd", "space_group": "R-3m", "property": "optical response and colour of a metal", "method": {"name": "r²SCAN", "program": "dft", "known_error": "In our tests on 21 metals, its reflectance near 633 nm missed the measured one by 4 percentage points in the median, but by 19 to 28 in copper, TiN and AuAl₂, and in an earlier test by 38 in VN."}, "notes": ["The spectrum is that of independent particles, without local fields or spin–orbit coupling. The free electrons' damping isn't calculated, but taken as 0.1 eV. The transitions between bands are smeared by 0.1 eV, and their lifetimes, which would smooth peaks and dips, are left out.", "A reflectance is a flat surface's at normal incidence, and the colour is that of its mirror reflection in daylight. They and ε are means over polarisations. The film is free-standing and has that mean ε, and the sunlight is AM1.5G. The sphere is far smaller than the wavelength, and a value for a range is a mean over photon energy. The dip is the lowest clear local minimum from 390 to 750 nm, and its place is only rough.", "The lowest plasmon is taken as the first energy at which ε₁ rises through zero with an ε₂ under 2, or under 5 if that zero is sharp. The strongest peak of energy loss can lie far higher. Over 8 eV ε₁ often grazes zero, so the plasmon can be many eV wide, and another zero could have counted. Its energy hasn't been tested against measurement."], "values": {"unscreened_plasma_energy_of_free_electrons_eV": 3.41, "least_unscreened_plasma_energy_over_polarisations_eV": 3.09, "polarisation_of_plasmon_and_onset": "along c", "lowest_plasmon_eV": 11.93, "interband_onset_eV": null, "reflectance_percent": {"450 nm": 51, "550 nm": 54, "633 nm": 56, "650 nm": 56}, "permittivity_at_633_nm": {"ε1": -2.0, "ε2": 19}, "dip_in_reflectance": {"wavelength_nm": 420, "reflectance_percent": 47}, "interband_ε2": {"0.5 eV": 100, "0.75 eV": 48, "1 eV": 30, "1.25 eV": 24, "1.5 eV": 25, "2 eV": 19, "3 eV": 13, "5 eV": 5.0}, "plasmonic_quality_−ε1/ε2_at_633_nm": 0.1, "colour_CIELAB": {"L*": 78, "a*": 0, "b*": 4, "C*": 4}, "sunlight_absorbed_by_an_opaque_piece_percent": 41, "daylight_through_a_10_nm_film_percent": 25, "width_of_hyperbolic_range_eV": 0.0, "absorption_of_a_small_sphere_in_water_um2_per_um3": {"400 to 700 nm": 17, "700 to 1350 nm": 5.6}, "mean_interband_ε2_from_800_to_2500_nm": 40}, "structure": {"cell": {"a": 4.902, "c": 24.487}, "sites": [["Sc", "3a", 0, 0, 0], ["Sc", "6c", 0, 0, 0.2444], ["Hg", "6c", 0, 0, 0.1212], ["Hg", "6c", 0, 0, 0.3687], ["Cd", "3b", 0, 0, 0.5]], "relaxed_in": "r²SCAN", "starting_structure": "a guess, made by putting other elements into another crystal's structure, and relaxing or resizing it with learned potentials"}, "ground_state": {"method": "r²SCAN", "program": "dft", "energy_above_hull_meV_per_atom": 0, "magnetic_order": "none"}, "notes_on_the_results": {"notes": ["The free electrons' plasma energy is 3.41 eV (3.1 across c and 4.0 along c). The plasmon is given for light polarised along c, where the crystal conducts best. That polarisation's ε₁ first rises through zero at 3.33 eV, but with an ε₂ of 11 that is too damped to count as a plasmon. The lowest zero that is sharp, or has little loss, is the plasmon at 11.93 eV.", "Up to 8 eV, the mean ε₂ of the transitions between bands has a local peak of 4.3 at 6.4 eV. For light polarised along c, the ε₂ of the transitions between bands is already over 1 at 0.3 eV, the lowest energy that is looked at, so no onset is given. A clear window, in which it stays under 1 just above the plasmon, is looked for only where the plasmon lies under 5 eV.", "At 633 nm, depending on the polarisation, it reflects 54% across c and 58% along c, a contrast of 4 points.", "The absorption of a small sphere of it in water has no strong, clear peak between 0.5 and 5 eV, but rises to 95 μm² per μm³ by 5 eV. The sphere's plasmon needs ε₁ near −3.5 and a small ε₂.", "From 1.30 eV to 1.51 eV, ε₁ is negative for one polarisation and positive for another, and that is the widest of several such stretches. But to count as hyperbolic it has to be larger in size than ε₂ in both, and no such range is 0.05 eV wide. Within that stretch it comes nearest at 1.40 eV, where ε is 1.9 + 25i across c and −6.6 + 25i along c."]}, "run_times": {"this_property": ["r²SCAN single point with independent-particle optics (8 atoms, 392 k-points, 131 bands, k·p interpolation between the k-points): 95 s on 4 vCPUs (Intel Xeon)."]}}